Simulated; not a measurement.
{"formula": "Ti3AlC2", "space_group": "P6_3/mmc", "property": "the optical frequencies, with the atoms that move in each", "method": {"name": "lattice dynamics at Γ, starting from the crystal as relaxed in optB88-vdW", "program": "VASP 6.6.1", "run_in": "optB88-vdW", "as_run": ["VASP calculated the vibrations at Γ from displacements in optB88-vdW, for the relaxed crystal."], "in_general": "The harmonic frequencies at the zone centre of the primitive cell are calculated in the ground state's own method and magnetic order, for a metal or an insulator. They leave out the longitudinal shift, anharmonicity and the rest of the zone, so they can't show that a crystal is stable. Against 15 or more crystals' measurements, r²SCAN's and HSE06's highest frequency was typically 2 or 3% off, more if soft. Our DFT code gives the force constants, or VASP the forces on displaced atoms, from which our own scripts take them. The scripts impose the crystal's symmetry and the acoustic sum rule, and find the modes."}, "notes": ["VASP calculated the vibrations at Γ from displacements in optB88-vdW, for the relaxed crystal."], "structure": {"cell": {"a": 3.08, "c": 18.605}, "sites": [["Ti", "2a", 0, 0, 0], ["Ti", "4f", "1/3", "2/3", 0.1272], ["Al", "2b", 0, 0, 0.25], ["C", "4f", "1/3", "2/3", 0.5695]], "relaxed_in": "optB88-vdW", "starting_structure": "a calculated one from the Materials Project"}, "values": {"lowest_optical_vibration_at_Γ_in_cm⁻¹": 73, "highest_vibration_at_Γ_without_the_longitudinal_shift_in_cm⁻¹": 655}, "notes_on_the_results": {"notes": ["Optical vibrations at Γ in cm⁻¹, each with the element that has the largest share of its kinetic energy: 73 (×2, 86% Ti), 114 (87% Ti), 124 (×2, 65% Al), 162 (×2, 85% Al), 180 (×2, 92% Ti), 195 (×2, 60% Ti), 195 (50% Ti), 267 (93% Ti), 274 (×2, 100% Ti), 275 (×2, 99% Ti), 282 (76% Al), 334 (54% Al), 388 (97% Ti), 402 (86% Ti), 536 (83% C), 546 (84% C), 616 (×2, 86% C), 616 (×2, 92% C), 617 (×2, 86% C), 617 (×2, 92% C), 651 (93% C), 655 (93% C).", "Each element's frequency in cm⁻¹, if one of its atoms moved in every primitive cell, all in step, with the other atoms held, as a root mean square over sites and directions: Ti 276, Al 203 and C 579. That leaves out the forces between an atom and its own copies, the nearest 3.1 Å away, so an atom that moved alone could be far faster. The root mean square of all the frequencies at Γ, with the three acoustic ones as zero, is 396 cm⁻¹."]}, "run_times": {"this_calculation": ["VASP, optB88-vdW forces in one displaced cell for Γ phonons, 7 runs (12 atoms, 768 k-points): 4.6 to 13 min each on 16 vCPUs, summing to 59 min."]}}